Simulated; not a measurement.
{"formula": "TiSnO3", "space_group": "P2_1/m", "property": "point defect", "of": {"defect": "interstitial Ti"}, "method": {"name": "DD-RSH-CAM supercell at one k-point, with the atoms held where r²SCAN+rVV10 left them after a search in PBEsol, and corrected for its size", "program": "Our DFT code for the hybrid's energies, with VASP 6.6.1 for the search and the defect's orbitals, our DFT code for the band gap and the permittivities, and pydefect 0.10.1 for the correction", "known_error": "This sort of defect wasn't checked systematically, but donors' levels deeper than 0.1 eV were 0.4 eV from measured ones on average, and anion vacancies' 0.2 eV. Those checks against measurement, and any on this hybrid's levels in the notes, took its energies from VASP, and weren't repeated with our DFT code's, which are used here."}, "notes": ["Charges from +4 to 0 were calculated, in a supercell of 60 atoms whose images lie 9.6 Å apart. There, at one mean-value k-point, away from Γ, VASP relaxed 18 defect structures with PBEsol, and then, with r²SCAN+rVV10, the best at each charge that the defect held. A relaxation stops, often at its first step in the second functional, once it is predicted to gain under 4 meV more in the first or 8 meV in the second, and that gain is counted. One that runs out of steps may have up to 50 meV left. The size correction (after Kumagai and Oba) uses a static permittivity of 11 to 38 by axis.", "Where Ti has a partly filled d or f shell, its levels are less sure, since its structures and spins come from semilocal functionals, and a hybrid too can misplace such a shell.", "Each charge's spin was chosen at a k-point that splits degenerate levels, and in PBEsol unless another came close there, so a higher one may be the true one. Only its likeliest places were calculated, so a lower one may have been missed. Only the nearest neighbours are listed, so longer bonds may be left out.", "The remaining notes are on the crystal's structure and ground state.", "The gap in r²SCAN+rVV10 is typically 20 to 30% too narrow, by our tests."], "caution": "Some of these results are doubtful; see the notes after them.", "structure": {"cell": {"a": 6.151, "b": 3.658, "c": 6.702, "beta": 111.4}, "sites": [["Ti", "2e", 0.0178, 0.25, 0.1936], ["Sn", "2e", 0.4196, 0.25, 0.7225], ["O", "2e", 0.0532, 0.25, 0.902], ["O", "2e", 0.3091, 0.25, 0.3865], ["O", "2e", 0.8059, 0.25, 0.3269]], "relaxed_in": "r²SCAN+rVV10", "starting_structure": "a calculated one from the Alexandria database"}, "values": {"host_band_gap_eV": 3.71, "stable_charges": null, "transition_levels": [{"charges": "+4/+3", "above_valence_band_eV": 1.5, "below_conduction_band_eV": 2.21}, {"charges": "+3/+1", "above_valence_band_eV": null, "below_conduction_band_eV": null}, {"charges": "+1/0", "above_valence_band_eV": null, "below_conduction_band_eV": null}]}, "ground_state": {"method": "r²SCAN+rVV10", "program": "our DFT code", "energy_above_hull_meV_per_atom": 68, "magnetic_order": "none"}, "notes_on_the_results": {"notes": ["VASP then ran DD-RSH-CAM on six of the defect's structures and on the perfect cell, with the atoms held. Those are the states that were stable in r²SCAN or might become so, with any other spin that lay lowest in PBEsol but that neither of the two could hold, and the hybrid hasn't tested any other charge. The valence-band top is the perfect cell's highest level, moved by r²SCAN's step from its k-point to the true top, and the gap of 3.7 eV is DD-RSH-CAM's by our DFT code. These values leave out spin–orbit coupling, which hardly changes the ground state's gap. DD-RSH-CAM's share of exact exchange falls from 100% at short range to 18% at long range, which is the inverse of the crystal's electronic permittivity, and is half way between at 0.4 Å. Where a band edge is made of d levels whose shell isn't full, DD-RSH-CAM's gap can be far too wide: by 1 to 3 eV in the monoxides from MnO to NiO (Liu et al., 2020, J. Phys.: Condens. Matter 32, 015502). In our tests it is 0.7 eV too wide in TiO₂, whose shell is empty, and in LiCoO₂, whose cobalt has no moment, it is 6.5 eV where HSE06 gives 4.2. Our DFT code then ran each of VASP's DD-RSH-CAM supercells again, with its own PAW files, starting from VASP's spins, and sought no other spin. The hybrid's energies and forces, the potentials for its size corrections and the perfect cell's levels are all our DFT code's. VASP's runs give only the shapes and heights of the defect's orbitals, which decide whether a state counts, and the atoms' shares of the spin.", "At a charge of +2 it was run only without spin, between two states that have spin. So a lower state there may have been missed, and the level that skips it isn't settled.", "A carrier that is widely spread in r²SCAN isn't shown to be localised in the hybrid. In so small a cell its exchange with itself and the size correction then make its level too deep, so that isn't settled.", "As the Fermi level rises through the gap, the defect's charge seems to go from +4 to +3, then +1, then 0. (+4/+3) lies 1.50 eV above the valence-band top and 2.21 eV below the conduction-band bottom. (+3/+1) isn't settled, and came out 2.42 eV above the valence-band top and 1.29 eV below the conduction-band bottom. It takes more than one electron at once (negative U), and there the charge +2 lies 0.11 eV higher. (+1/0) isn't settled: at a charge of 0, a further electron may well be held like the one before it, but this method can't show by how much. It isn't known whether the defect can turn negative.", "At a charge of +4, it has 5 O at 1.81 to 2.06 Å, and 3 Sn atoms have moved 0.6 to 0.7 Å away from it. At a charge of +3, with one unpaired electron and 79% of the atoms' spin on one Ti, it has 5 O at 1.81 to 2.03 Å. At a charge of +1, with one unpaired electron and 88% of the atoms' spin on three Ti, it has 5 O at 1.83 to 2.15 Å.", "At a charge of +1, DD-RSH-CAM leaves a force of 3.0 eV/Å, net of any in the perfect cell, on an atom, so that state might gain up to some tenths of an eV by relaxing.", "These further numbers aren't settled. By DD-RSH-CAM's own states, at +4, +3, +2, +1 and 0, (+1/0) lies 0.22 eV inside the conduction band.", "The remaining notes are on the crystal's structure and ground state.", "Another structure of this formula, one from the Materials Project in space group R-3, lies 41 meV per atom below the crystal."]}, "run_times": {"this_property": ["Our DFT code, r²SCAN DFPT permittivity and Born charges with their ground state (10 atoms, 96 k-points, further k-points of its own for the field's response): 15 s on 16 vCPUs (AMD EPYC).", "Our DFT code, RPA@r²SCAN dielectric matrix at one q-point with its ground state (10 atoms, 9 k-points, 1,260 empty bands, 150 eV screening cutoff): 14 s on 16 vCPUs (AMD EPYC).", "Our DFT code, DD-RSH-CAM single point (10 atoms, 80 k-points): 41 s on 16 vCPUs (Intel Xeon).", "Our DFT code, DD-RSH-CAM's screened stand-in single point with band energies (10 atoms, 80 k-points, bands at 5 k-points): 87 s on 16 vCPUs (Intel Xeon).", "Our DFT code, r²SCAN single point, 2 runs (10 atoms): 5 s (80 k-points) and 7 s (270 k-points) on 4 vCPUs (AMD EPYC).", "Our DFT code, r²SCAN single point with band energies, 2 runs (10 atoms, 80 k-points): 5 s (bands at 19 k-points) and 9 s (bands at 138 k-points) on 4 vCPUs (AMD EPYC).", "Our DFT code, HSE06 single point with band energies (10 atoms, 80 k-points, bands at 5 k-points): 61 s on 16 vCPUs (AMD EPYC).", "Our DFT code, r²SCAN single point with band energies (10 atoms, 128 k-points, bands at 4 k-points): 8 s on 4 vCPUs (AMD EPYC).", "Our DFT code, r²SCAN DFPT Γ-point phonons, permittivity and Born charges with their ground state (10 atoms, 96 k-points, further k-points of its own for the field's response): 33 s on 16 vCPUs (Intel Xeon).", "pydefect, finite-size charge corrections, 27 runs: 2 to 3 s each on 4 vCPUs, summing to 66 s.", "Our DFT code, DD-RSH-CAM single point of a supercell, 7 runs (1 k-point): from 2.4 min (60 atoms) to 20 min (61 atoms, spin-polarised) on 4 vCPUs (Intel Xeon), summing to 67 min.", "Its runs, timed or not, include those on the perfect crystal, and the semilocal search for the defect's structures."]}}